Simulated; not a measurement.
{"formula": "YPt3Si", "space_group": "P4mm", "property": "Bader charges", "method": {"name": "r²SCAN, with Bader's analysis of the density", "program": "our DFT code", "known_error": "In our tests on over 100 crystals, our DFT code's and VASP's mean charges of an element differed by 0.01 e in the median, and by about 0.3 e at most, in perchlorates, where our DFT code's match a calculation with all the electrons."}, "notes": ["Sites are numbered by element in the order of the structure's list, and are given only where an element's atoms differ by 0.05 e or more.", "A Bader charge is not an oxidation state: in a salt it's usually smaller, and in an alloy it also counts how the atoms share the space.", "Our own script averages the atoms' charges, and gives any maximum of the density on a bond between two like atoms of a non-metal or metalloid to those atoms.", "Electrons between the atoms, as in an electride, count as an atom's unless the density has a maximum there.", "The values leave out spin–orbit coupling."], "structure": {"cell": {"a": 4.02, "c": 5.466}, "sites": [["Y", "1a", 0, 0, 0], ["Pt", "1b", 0.5, 0.5, 0.153], ["Pt", "2c", 0.5, 0, 0.5071], ["Si", "1b", 0.5, 0.5, 0.7401]], "relaxed_in": "r²SCAN", "starting_structure": "a calculated one, made by putting other elements into a structure from the Materials Project or the Crystallography Open Database and relaxing it with the learned potential PET-OMat"}, "values": {"mean_charges_e": {"Y": 1.91, "Pt": -1.19, "Si": 1.65}, "charges_of_unlike_sites_e": {"Pt1": -1.55, "Pt2": -1.0}, "mean_basin_volumes_Å3": {"Y": 14.4, "Pt": 21.9, "Si": 8.4}}, "ground_state": {"method": "r²SCAN", "program": "our DFT code", "energy_above_hull_meV_per_atom": 0, "magnetic_order": "none"}, "run_times": {"this_property": ["Our DFT code, r²SCAN single point with Bader charges (5 atoms, 972 k-points): 23 s on 4 vCPUs (AMD EPYC)."]}}